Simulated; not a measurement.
{"film": "amorphous In–Ga–Zn oxide (In:Ga:Zn = 3:1:2)", "defect": "one F in place of an O", "series": "F atoms in place of O in amorphous In–Ga–Zn oxide (In:Ga:Zn = 3:1:2), from site to site", "method": "Plane-wave PAW DFT in our DFT code, at the one k-point (¼, ¼, ¼) and at the film's own fixed lattice. r²SCAN found the structures, with the middle of a smooth cutoff at 330 eV in the searches and then at 540 eV. HSE06, DD-PBE0 and HISS are single points at those structures, at 510 eV. DD-PBE0 has 1/ε∞ = 0.26 of exact exchange, by the film's calculated ε∞, and HISS is a double range-separated hybrid. An even number of electrons was relaxed without spin, and then tested for a lower magnetic state in r²SCAN, but not in the hybrids. \"HSE06, relaxed\" is no single point, but has each structure converged again in HSE06. At each charge DFT relaxed starting structures about the site. Where a first round of those gave a form of the wanted sort, with an even number of electrons, a learned potential proposed more. The lowest form of that sort was taken, which needn't be the lowest in the cell. Where hops were searched, it then settled, step by step, into any lower minimum that it reaches with its charge kept, either over less than 0.2 eV or, if that minimum is no hop away, by a way no higher than its lowest hop. The film wasn't annealed about it. At +1 it's the ion F⁻ at the chosen O's site, or within 2.5 Å of it. At −1, r²SCAN searched for a form that traps two further electrons on metals, of which one lies within 4.2 Å of that site or of the ion. Where there is none, or the level (+1/−1) lies over the conduction edge, it's a shallow donor as far as this search shows, and any such trap is at most metastable. Its starts had the ion at or beside its site, so that form and level are for an ion that has had no time to diffuse away. Parting into a neutral vacancy and a distant ion is often lower, and is estimated apart, where both were calculated. That adds the vacancy's formation energy to that of the added ion that is its cell's lowest in r²SCAN, with no interaction or barrier. Charge 0 wasn't searched, since all three traps of one electron that we tested gave it to the band in a larger cell. A formation energy has the Fermi level at the same method's conduction edge, counts F from ½F₂ and O from ½O₂ at rest, and has Kumagai and Oba's correction for a charge's images. A level (q/q′) is the Fermi level at which those charges' lowest forms tie. Unless they say otherwise, levels are counted from the same method's conduction edge in the perfect cell, with its atoms at rest, so a positive one is in the band. The valence edge is that cell's highest filled level, and a level under it means that the holes would rather be in the band. Two charges' forms may lie at different places, and what is calculated from both then includes the energy of that move. The edges are from a 2×2×2 mesh through Γ. Electrons that spread over more than a quarter of the atoms are the band's, and give no value. Atoms' charges and spins, lengths and harmonic wavenumbers are r²SCAN's, the last with all but the defect's own atoms held. A free energy adds the ideal gases, those atoms' modes and an O₂'s spin states, less the chosen O's three modes for each O of the film that those atoms include or replace, and no other change in the film's vibrations or edges. To see whether the glass itself had relaxed, each of r²SCAN's forms was undone and relaxed, which can miss a gain. A form one hop away wasn't, and may include one. It's the end of a hop that was recorded, and others may end lower. In, Ga and Zn count as bonded to O, F or N within 2.65, 2.35 and 2.5 Å, and to Cl within 0.35 more. Two anions are bonded within 2.1 Å, or 2.3 with Cl. A metal's count of O leaves out an added O₂. Its bond to O is broken or made if it passes that length by 0.15 Å on both sides. Coordinates are in Å from the middle of the defect's anions, or from the O that has most of a lone hole, as are a form's distances to the chosen site and to other forms. The film's change leaves out any atom that is added or taken out, with its bonds.", "film's_making": "The film is modelled by 7 cubic, periodic and stoichiometric cells of 168 atoms, with no surface and no hydrogen of their own. A learned potential cooled each from a melt, at 10 K/ps from 1,900 to 700 K, at no pressure. 1 more of this film's cells was dropped for beginning to crystallise. r²SCAN relaxed the cells to zero pressure, though a cube keeps a shear stress of about 1 GPa, and aged them: it put a vacancy (neutral, and +2) or a proton at each O, or a hydride beside each metal atom, relaxed, undid that and relaxed again, and kept any form that was over 0.04 eV lower with no O–O or metal–metal bond. A wider search can still find lower ones. A sputtered or ALD film isn't made so, and its structure may differ.", "known_errors": "At 30 sites of ten such defects in three compositions, r²SCAN's search was repeated with up to twice the starts and other random shakes. Of their 55 forms, 51 kept their energy within 0.05 eV. The other four differed by 0.3 to 0.5 eV (20 to 35% of r²SCAN's mean gap), two each way, so a search can miss a lower form. The two that fell were among the five traps beside F or Cl, so the level (+1/−1) may well be too high, there by 0.15 eV. In cells four times as large, relaxed again in r²SCAN at the lower cutoff and with no new search, 55 formation energies moved by 0.13 eV, and 39 levels by 0.12 (root mean squares; both about 9% of that gap). Those of charged added O, of two holes and of two trapped electrons moved by up to 0.5. At the same structures, 16 r²SCAN levels differed in VASP by 0.04 eV, and 47 formation energies by 0.08 (root mean squares; 3 and 6% of that gap). From each method's conduction edge, 27 two-electron levels of added O, and of N, F or Cl in an O's place, lay on average 0.60 eV higher in r²SCAN than in the RPA with G₀W₀'s edge, and 0.42 higher in HSE06 (20 and 14% of G₀W₀'s gap). DD-PBE0's and HISS's differed from the RPA's by 2 and 4% of it (root mean squares).", "lab_check": "No energy or level of this defect in an amorphous film was compared with a measurement, so those and their trends with composition are unchecked. In crystals, the enthalpies of making ZnF₂ and GaF₃ from their metals' oxides and F₂, with O₂ given off, were compared with measured ones, at 298 K and with r²SCAN's harmonic modes. HSE06's were 2.5% off (0.05 eV for each F; a root mean square), within our bar of 0.2 eV, r²SCAN's and DD-PBE0's 3%, and HISS's 6%. In crystalline In₂O₃ and ZnO, r²SCAN's search found no form that traps further electrons. That agrees with measured films of In₂O₃ and (Mg,Zn)O, in which F is a shallow donor, though most of their F gives no carrier. HSE06's gap of amorphous InGaZnO₄ is 21% under measured ones, and DD-PBE0's and HISS's are 8 to 9% over.", "cell": {"atoms": "In36 Ga12 Zn24 O96", "side_Å": 12.89, "film's_density_g/cm³": 6.19}, "site": "cell 7, site 147 (In3Ga), an O that was chosen at random, apart from its cell's others", "that_O_in_the_perfect_film": {"its_metals_(and_how_many_O_each_has)": "Ga at 1.95 Å (4 O), In at 2.08 Å (5 O), In at 2.19 Å (5 O), In at 2.27 Å (6 O)", "Bader_charge_e": -1.28, "electron's_potential_energy_over_the_mean_at_O_eV": -0.75, "atoms_within_3.5_Å_of_it_xyz": "O 0.00 0.00 0.00; Ga -0.81 -1.37 -1.13; In 0.89 1.67 -0.86; In 1.53 -0.52 1.48; In -1.56 -0.17 1.63; O -2.08 -1.66 0.17; O 1.69 -0.07 -2.09; O -0.02 -1.65 2.28; O -0.77 1.79 2.08; O 0.33 -2.76 -1.34; O -1.21 -0.88 -2.89; O 2.80 -1.68 0.31; Zn 2.11 -2.01 -1.54; O -0.54 3.01 -1.51; O 2.13 1.28 2.34; O -3.02 0.98 -1.27"}, "cell's_gap_eV": {"r²SCAN": 1.17, "HSE06": 2.23, "DD-PBE0": 3.02, "HISS": 3.18, "HSE06, relaxed": 2.19}, "calculated_static_permittivity_in_the_correction": 13.9, "charges": [{"charge": "+1", "starting_structures": "27", "it_is": "a fluoride ion", "its_anions": [{"atom": "F", "its_metals_(and_how_many_O_each_has)": "In at 2.10 Å (4 O), In at 2.20 Å (4 O), In at 2.30 Å (5 O)", "Bader_charge_e": -0.78}], "from_the_chosen_site_Å": 0.12, "film's_change": {"furthest_move": "Ga by 0.86 Å", "move_over_0.5_Å": "1 Ga", "bonds_broken": "1 Zn–O", "bonds_made": "1 Ga–O and 1 Zn–O"}, "atoms_within_3.5_Å_xyz": "F 0.00 0.00 0.00; In 0.88 1.65 -0.96; In 1.48 -0.58 1.52; In -1.67 -0.28 1.56; O 1.57 -0.10 -2.11; O -0.82 1.67 1.98; O -0.11 -1.70 2.17; O -2.21 -1.68 0.07; Ga -1.32 -2.15 -1.46; O 2.70 -1.68 0.27; Zn 1.96 -2.05 -1.56; O 0.28 -2.96 -1.36; O 2.07 1.24 2.30; O -0.60 2.93 -1.56; O -1.34 -1.14 -3.02", "its_own_atoms'_wavenumbers_cm⁻¹": [423, 274, 245], "formation_energy_eV": {"r²SCAN": -0.81, "HSE06": -0.63, "DD-PBE0": -0.3, "HISS": -0.31, "HSE06, relaxed": -0.55}, "of_which_the_images'_correction_in_r²SCAN_eV": 0.09, "to_add_for_a_free_energy_eV": {"against": "1 bar of F₂ and 0.2 bar of O₂", "100 °C": -0.06, "400 °C": -0.11}}, {"charge": "−1", "starting_structures": "57, of which 24 shared their charge with a band, or had no bond to hold it", "it_is": "a fluoride ion, with two electrons trapped near it", "its_anions": [{"atom": "F", "its_metals_(and_how_many_O_each_has)": "Ga at 1.93 Å (3 O), In at 2.28 Å (4 O), In at 2.31 Å (5 O)", "Bader_charge_e": -0.81}], "trapped_electrons": {"of_the_highest_filled_level": "In with 4 O has 17% (and gains 0.51 e), In with 4 O has 15% (and gains 0.38 e)", "closest_of_those_metals": "In–In at 2.76 Å, against 3.27 in the perfect film"}, "from_the_chosen_site_Å": 0.89, "film's_change": {"furthest_move": "O by 0.40 Å", "bonds_broken": "1 Zn–O", "bonds_made": "1 Zn–O"}, "atoms_within_3.5_Å_xyz": "F 0.00 0.00 0.00; Ga -0.38 -1.75 -0.73; In 1.70 1.51 -0.07; In -0.83 -0.26 2.13; O -1.38 -1.93 0.81; O -2.48 0.89 -0.79; O -0.60 -1.10 -2.46; O 2.34 -0.22 -1.59; O 0.24 2.82 -0.90; O 0.00 1.68 2.51; In 2.37 -0.32 1.89; O 0.78 -1.57 2.62; O 0.98 -2.91 -0.84; Zn 1.03 -0.04 -3.04; Zn -1.73 2.63 -0.83; O -2.52 1.02 2.05", "its_own_atoms'_wavenumbers_cm⁻¹": [415, 277, 207], "trapped_electrons'_Kohn–Sham_level_from_the_conduction_edge_eV": {"r²SCAN": 0.04, "HSE06": -0.46, "DD-PBE0": -1.17, "HISS": -0.9, "HSE06, relaxed": -0.67}, "formation_energy_eV": {"r²SCAN": 0.07, "HSE06": -0.17, "DD-PBE0": -0.51, "HISS": -0.53, "HSE06, relaxed": -0.2}, "of_which_the_images'_correction_in_r²SCAN_eV": 0.07, "to_add_for_a_free_energy_eV": {"against": "1 bar of F₂ and 0.2 bar of O₂", "100 °C": -0.07}}], "between_the_charges'_forms_in_r²SCAN_Å": {"+1 and −1": 1.0}, "levels_from_the_conduction_edge_eV": {"(+1/−1)": {"r²SCAN": 0.44, "HSE06": 0.23, "DD-PBE0": -0.11, "HISS": -0.11, "HSE06, relaxed": 0.18}}, "stablest_of_these_charges_at_the_conduction_edge,_before_any_hop": {"r²SCAN": "+1", "HSE06": "+1", "DD-PBE0": "−1", "HISS": "−1", "HSE06, relaxed": "+1"}, "those_methods_agree_on_it": false, "formation_energy_of_this_site's_bare_vacancy,_before_any_settling_elsewhere,_by_charge_eV": {"+2": {"r²SCAN": 3.78, "HSE06": 3.98, "DD-PBE0": 4.7, "HISS": 5.13, "HSE06, relaxed": 4.1}, "0": {"r²SCAN": 2.97, "HSE06": 2.68, "DD-PBE0": 2.7, "HISS": 2.98, "HSE06, relaxed": 2.71}}, "energy_of_filling_it_from_½F₂,_with_electrons_at_the_conduction_edge_eV": {"from charge 0 to +1": {"r²SCAN": -3.78, "HSE06": -3.3, "DD-PBE0": -3.0, "HISS": -3.29, "HSE06, relaxed": -3.26}, "from charge +2 to +1": {"r²SCAN": -4.59, "HSE06": -4.61, "DD-PBE0": -5.0, "HISS": -5.44, "HSE06, relaxed": -4.65}}, "if_it_parts_into_that_vacancy_and_a_distant_ion": {"added_ions_compared_in_this_cell": 2, "formation_energy_of_the_lowest_at_−1_eV": {"r²SCAN": -3.33, "HSE06": -3.29, "DD-PBE0": -3.66, "HISS": -4.02, "HSE06, relaxed": -3.3}, "its_sum_with_the_neutral_vacancy's_eV": {"r²SCAN": -0.36, "HSE06": -0.61, "DD-PBE0": -0.96, "HISS": -1.04, "HSE06, relaxed": -0.6}, "that_sum_over_the_searched_form_at_−1_eV": {"r²SCAN": -0.43, "HSE06": -0.44, "DD-PBE0": -0.45, "HISS": -0.51, "HSE06, relaxed": -0.39}, "level_(+1/−1)_with_that_sum,_from_the_conduction_edge_eV": {"r²SCAN": 0.23, "HSE06": 0.01, "DD-PBE0": -0.33, "HISS": -0.37, "HSE06, relaxed": -0.02}}, "notes": ["At charge −1, in r²SCAN, the highest filled level lies over the conduction edge or within 0.3 eV of it, so in a larger cell the band may take its electrons.", "In r²SCAN, HSE06 and relaxed HSE06 it's a shallow donor here, unless the ion can leave its site behind, and this form at −1 is at most metastable."], "note_on_the_runs": "A run of rough relaxations has up to four, with the time of all and the steps of the longest.", "run_times": ["rough r²SCAN relaxations of a search, in our DFT code, 26 runs (168 atoms): 72 to 2,104 s each on 4 vCPUs (AMD EPYC, Intel Xeon).", "relaxations with a learned potential, and not DFT, 2 runs (168 atoms): 6 to 7 s each on one shared H100.", "r²SCAN relaxation and single point, in our DFT code, 2 runs (168 atoms): 164 to 387 s each on 8 vCPUs (AMD EPYC, Intel Xeon).", "single points in HSE06, DD-PBE0, HISS, with the search for lower states, in our DFT code, 2 runs (168 atoms): 42 to 50 s each on one H100.", "HSE06 relaxation and single point, in our DFT code, 2 runs (168 atoms): 24 to 35 s each on one H100.", "r²SCAN force constants by finite differences, in our DFT code, 3 runs (168 atoms): 235 to 519 s each on 8 vCPUs (AMD EPYC, Intel Xeon).", "the molecule F₂ in each method, with its modes, in our DFT code (2 atoms): 148 s on 8 vCPUs (AMD EPYC).", "the molecule O₂ in each method, in our DFT code (2 atoms): 46 s on one H200.", "rough r²SCAN relaxations of a search, in our DFT code (168 atoms): 68 s on 8 vCPUs (AMD EPYC).", "r²SCAN relaxation and single point, in our DFT code (168 atoms): 12 s on one H200.", "single points in HSE06, DD-PBE0, HISS, with the search for lower states, in our DFT code (168 atoms): 41 s on one H200.", "HSE06 relaxation and single point, in our DFT code (168 atoms): 31 s on one H200.", "single points in r²SCAN, HSE06, DD-PBE0, HISS, with the search for lower states, in our DFT code (168 atoms): 132 s on one H200.", "single points in HSE06, with the search for lower states, in our DFT code (168 atoms): 43 s on one H200."]}